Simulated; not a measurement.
{"material": "NbRh on SiGe(110)", "family": "metallic compounds on silicon and germanium", "design": {"semiconductor": "SiGe", "face": "(110)", "contact": "NbRh"}, "name": "NbRh on SiGe(110)", "semiconductor": "SiGe", "semiconductor_face": "(110)", "contact": "NbRh", "contact_structure": "relaxed from COD 2310202", "contact_space_group": "P4/mmm", "spin": "none, so any magnetic order is left out", "terminating_element": null, "segregated_element": null, "method": "Periodic cells of alternating semiconductor and contact, each with two interfaces and its own orientation of the contact, which takes the strain. The learned potential PET-MAD chose each cell's endings and arrangement. Our DFT code then relaxed all but the semiconductor's middle in r²SCAN (PAW, 480 eV). A barrier joins r²SCAN's Fermi level to the bulk's HSE06 band edges through the electrostatic potential in that middle, with spin–orbit coupling in the valence edge. It and the interface energy are means of the cell's two interfaces. The interface energy is against the bulk semiconductor and the strained contact, whose strain energy is the learned potential's, at the chemical potentials given, which are in the middle of any range that is left free, and against the pure element for any added atoms. That with no reservoir has each cell at the potentials that favour it least, of those that the two crystals allow. A relaxation has settled once its forces are under 0.12 eV/Å and the next step promises under 0.03 eV, or once they are under 0.35 eV/Å and two steps have gained under 0.03 eV.", "check_against_measurements": {"summary": "This method failed its comparison with measurements on such contacts. Against published barriers of 12 compound contacts on Si and Ge, half of them sputtered nitrides and most with one reading, it was 0.30 eV off (root mean square). The difference between two contacts was 0.36 eV off, which is worse than the 0.26 eV of predicting none, and had the right sign in only 7 of 18 pairs that differ by 0.2 eV or more. Three of the nitrides, including the worst miss, had an amorphous layer at the interface, which the calculation lacks, but it fails without them too. SiGe and interface energies are unchecked. So these values are this method's, and aren't known to be a real contact's.", "properties": {}}, "notes": ["every interface is clean and at 0 K; the search lets the outer 3 to 4 Å of each crystal mix, which for a reactive metal can take up most or all of the contact, as that may be only 11 Å thick", "the search is short and can miss the lowest arrangement, and the barriers have no image lowering or band bending", "the k-mesh is shifted to leave out the zone's centre, so states at a band's very edge aren't sampled; a negative barrier means that the Fermi level lies in the band, and its size is rough", "VASP supplied the band edges' small steps from the k-mesh to the true extrema, and the spin–orbit shift", "SiGe is an ordered crystal, which stands for the alloy with equal parts"], "caution": "Some of these results are doubtful; see the notes after them.", "electron_barrier_eV": 0.71, "hole_barrier_eV": 0.33, "hse06_band_gap_eV": 1.03, "interface_energy_J_per_m2": 0.07, "interface_energy_with_no_reservoir_J_per_m2": 0.51, "values_are": "means over the cells", "cells_without_a_result": 0, "barrier_standard_error_eV": 0.07, "barrier_standard_error_is": "from the 0.14 eV by which such a contact's cells usually scatter", "chemical_potentials_against_the_elements_eV": {"Si": 0.01, "Ge": 0.01, "Nb": -0.45, "Rh": -0.45}, "cells": [{"contact_face": "(100)", "contact_strains_percent": [1.8, -2.7], "area_angstrom2": 43.5, "formula": "Ge25Nb16Rh21Si25", "electron_barrier_eV": 0.6, "hole_barrier_eV": 0.43, "interface_energy_J_per_m2": -0.08, "depth_of_the_deepest_atom_whose_bonding_differs_from_the_bulks_angstrom": 5.9, "k_mesh": [4, 4, 1], "largest_force_eV_per_angstrom": 0.074, "relaxation_settled": true, "thickest_mixed_layer_angstrom": 2.3, "contact_atoms": 37, "contact_atoms_over_3.6_angstrom_from_the_semiconductors": 16, "structure_from_the_learned_potential": {"lattice_angstrom": [[3.921, 5.545, 0.0], [-3.921, 5.545, 0.0], [-1.947, 2.991, 36.244]], "species": ["Rh", "Rh", "Rh", "Rh", "Nb", "Nb", "Nb", "Nb", "Rh", "Rh", "Rh", "Rh", "Ge", "Si", "Ge", "Si", "Si", "Si", "Rh", "Si", "Ge", "Ge", "Si", "Si", "Ge", "Ge", "Si", "Si", "Ge", "Ge", "Si", "Si", "Ge", "Ge", "Si", "Si", "Ge", "Ge", "Si", "Si", "Ge", "Ge", "Si", "Si", "Ge", "Ge", "Si", "Si", "Ge", "Ge", "Ge", "Ge", "Si", "Si", "Ge", "Si", "Si", "Ge", "Ge", "Ge", "Rh", "Rh", "Rh", "Ge", "Si", "Rh", "Si", "Nb", "Nb", "Nb", "Nb", "Rh", "Rh", "Rh", "Rh", "Nb", "Nb", "Nb", "Nb", "Rh", "Rh", "Rh", "Rh", "Nb", "Nb", "Nb", "Nb"], "cartesian_positions_angstrom": [[0.021, 1.168, -14.46], [-0.042, 9.499, -14.455], [-0.027, 3.955, -14.432], [-0.09, 6.714, -14.423], [1.924, 5.422, -13.214], [1.926, 8.23, -13.15], [-1.997, 8.008, -13.136], [-1.988, 5.298, -12.703], [-0.1, 1.251, -11.588], [-0.317, 9.559, -11.581], [0.243, 4.005, -11.55], [0.102, 6.79, -11.47], [1.856, 8.571, -10.524], [1.938, 5.538, -10.479], [-1.985, 7.799, -10.338], [-0.821, 5.341, -9.827], [-3.348, 5.403, -9.767], [2.24, 8.015, -8.101], [2.644, 5.682, -8.256], [2.011, 2.934, -7.967], [-0.014, 4.266, -7.804], [0.306, 9.405, -7.638], [-3.863, 5.519, -5.894], [-0.048, 5.592, -5.841], [-1.977, 7.014, -5.954], [1.964, 6.876, -5.883], [-1.96, 8.317, -3.921], [-1.96, 2.772, -3.921], [0.0, 9.703, -3.921], [0.0, 4.158, -3.921], [0.0, 0.0, -1.96], [0.0, 5.545, -1.96], [-1.96, 6.931, -1.96], [1.96, 6.931, -1.96], [-1.96, 8.317, 0.0], [-1.96, 2.772, 0.0], [0.0, 9.703, 0.0], [0.0, 4.158, 0.0], [-3.921, 5.545, 1.96], [0.0, 5.545, 1.96], [-1.96, 6.931, 1.96], [1.96, 6.931, 1.96], [1.96, 2.772, 3.921], [-1.96, 2.772, 3.921], [0.0, 9.703, 3.921], [0.0, 4.158, 3.921], [-3.921, 5.543, 5.888], [-0.007, 5.544, 5.886], [-1.962, 6.944, 5.915], [1.958, 6.923, 5.865], [-0.016, 4.151, 7.843], [0.007, 9.693, 7.844], [-1.964, 2.767, 7.818], [-1.967, 8.314, 7.921], [1.958, 6.933, 9.756], [0.03, 5.531, 9.83], [-0.044, 11.066, 9.832], [-1.968, 6.906, 9.878], [0.208, 3.852, 11.541], [-0.241, 9.398, 11.557], [1.945, 8.275, 11.785], [0.489, 1.373, 11.969], [-0.509, 6.917, 11.987], [-1.98, 4.857, 12.976], [1.919, 6.416, 13.066], [1.938, 4.014, 13.249], [-1.985, 7.242, 13.841], [-0.407, 2.807, 14.32], [0.347, 8.349, 14.371], [3.845, 5.543, 14.655], [0.017, 5.548, 14.672], [1.925, 4.095, 16.006], [1.972, 6.903, 16.052], [-1.967, 4.173, 16.087], [-2.011, 6.924, 16.138], [-0.042, 11.002, 17.557], [-0.025, 2.76, 17.413], [0.001, 5.581, 17.535], [-0.016, 8.291, 17.437], [-1.904, 4.126, 18.911], [-2.056, 6.933, 18.937], [1.863, 4.112, 18.917], [2.013, 6.936, 18.905], [-0.023, 11.018, 20.321], [-0.017, 2.74, 20.464], [-0.019, 5.593, 20.278], [-0.024, 8.321, 20.226]]}, "structure_relaxed_in_r2scan": {"lattice_angstrom": [[3.921, 5.545, 0.0], [-3.921, 5.545, 0.0], [-1.949, 3.054, 36.134]], "species": ["Rh", "Rh", "Rh", "Rh", "Nb", "Nb", "Nb", "Nb", "Rh", "Rh", "Rh", "Rh", "Ge", "Si", "Ge", "Si", "Si", "Si", "Rh", "Si", "Ge", "Ge", "Si", "Si", "Ge", "Ge", "Si", "Si", "Ge", "Ge", "Si", "Si", "Ge", "Ge", "Si", "Si", "Ge", "Ge", "Si", "Si", "Ge", "Ge", "Si", "Si", "Ge", "Ge", "Si", "Si", "Ge", "Ge", "Ge", "Ge", "Si", "Si", "Ge", "Si", "Si", "Ge", "Ge", "Ge", "Rh", "Rh", "Rh", "Ge", "Si", "Rh", "Si", "Nb", "Nb", "Nb", "Nb", "Rh", "Rh", "Rh", "Rh", "Nb", "Nb", "Nb", "Nb", "Rh", "Rh", "Rh", "Rh", "Nb", "Nb", "Nb", "Nb"], "cartesian_positions_angstrom": [[-0.027, 1.144, -14.452], [-0.067, 9.456, -14.452], [0.006, 3.912, -14.43], [-0.035, 6.691, -14.419], [1.942, 5.337, -13.236], [1.934, 8.249, -13.18], [-1.987, 7.914, -13.141], [-2.0, 5.286, -12.727], [-0.185, 1.2, -11.558], [-0.346, 9.475, -11.512], [0.29, 3.937, -11.51], [0.159, 6.733, -11.494], [1.882, 8.546, -10.523], [1.921, 5.443, -10.47], [-1.989, 7.712, -10.313], [-0.81, 5.323, -9.85], [-3.399, 5.385, -9.735], [2.2, 8.046, -8.104], [2.499, 5.667, -8.237], [2.032, 2.901, -7.958], [0.004, 4.259, -7.816], [0.288, 9.47, -7.625], [-3.874, 5.532, -5.864], [-0.056, 5.577, -5.834], [-1.987, 7.009, -5.946], [1.944, 6.872, -5.867], [-1.96, 8.317, -3.921], [-1.96, 2.772, -3.921], [0.0, 9.703, -3.921], [0.0, 4.158, -3.921], [0.0, 0.0, -1.96], [0.0, 5.545, -1.96], [-1.96, 6.931, -1.96], [1.96, 6.931, -1.96], [-1.96, 8.317, 0.0], [-1.96, 2.772, 0.0], [0.0, 9.703, 0.0], [0.0, 4.158, 0.0], [-3.921, 5.545, 1.96], [0.0, 5.545, 1.96], [-1.96, 6.931, 1.96], [1.96, 6.931, 1.96], [1.96, 2.772, 3.921], [-1.96, 2.772, 3.921], [0.0, 9.703, 3.921], [0.0, 4.158, 3.921], [-3.919, 5.548, 5.871], [-0.004, 5.547, 5.869], [-1.961, 6.936, 5.898], [1.959, 6.922, 5.857], [-0.008, 4.136, 7.792], [0.008, 9.683, 7.796], [-1.962, 2.777, 7.789], [-1.96, 8.318, 7.874], [1.954, 6.9, 9.693], [0.022, 5.533, 9.755], [-0.036, 11.076, 9.762], [-1.961, 6.911, 9.84], [0.166, 3.904, 11.501], [-0.178, 9.456, 11.521], [1.956, 8.282, 11.704], [0.497, 1.427, 11.885], [-0.499, 6.976, 11.91], [-1.973, 4.769, 13.067], [1.92, 6.381, 12.91], [1.944, 3.989, 13.13], [-1.976, 7.157, 13.724], [-0.336, 2.766, 14.295], [0.292, 8.324, 14.346], [3.797, 5.513, 14.596], [0.077, 5.508, 14.626], [1.93, 4.091, 15.9], [1.964, 6.91, 15.998], [-1.965, 4.188, 15.967], [-1.999, 6.934, 16.022], [-0.016, 11.021, 17.467], [-0.006, 2.742, 17.311], [-0.02, 5.556, 17.462], [-0.023, 8.279, 17.3], [-1.937, 4.159, 18.833], [-2.031, 6.95, 18.857], [1.902, 4.148, 18.816], [2.001, 6.953, 18.811], [-0.024, 11.08, 20.212], [-0.01, 2.764, 20.406], [-0.003, 5.558, 20.172], [-0.011, 8.334, 20.094]]}}, {"contact_face": "(100)", "contact_strains_percent": [3.8, -4.6], "area_angstrom2": 87.0, "formula": "Ge50Nb32Rh42Si53", "electron_barrier_eV": 0.71, "hole_barrier_eV": 0.32, "interface_energy_J_per_m2": -0.07, "k_mesh": [4, 2, 1], "largest_force_eV_per_angstrom": 0.084, "relaxation_settled": true, "thickest_mixed_layer_angstrom": 2.3, "contact_atoms": 74, "contact_atoms_over_3.6_angstrom_from_the_semiconductors": 37, "structure_from_the_learned_potential": {"lattice_angstrom": [[-7.841, 0.0, 0.0], [-3.921, -11.089, 0.0], [-0.94, -4.734, 37.931]], "species": ["Rh", "Rh", "Rh", "Rh", "Rh", "Rh", "Rh", "Rh", "Nb", "Nb", "Nb", "Nb", "Nb", "Nb", "Nb", "Nb", "Si", "Rh", "Rh", "Rh", "Rh", "Rh", "Rh", "Rh", "Si", "Si", "Ge", "Si", "Rh", "Ge", "Si", "Ge", "Ge", "Si", "Ge", "Ge", "Si", "Ge", "Ge", "Si", "Si", "Si", "Si", "Ge", "Si", "Si", "Ge", "Ge", "Ge", "Si", "Si", "Si", "Si", "Ge", "Ge", "Ge", "Ge", "Si", "Si", "Si", "Si", "Ge", "Ge", "Ge", "Ge", "Si", "Si", "Si", "Si", "Ge", "Ge", "Ge", "Ge", "Si", "Si", "Si", "Si", "Ge", "Ge", "Ge", "Ge", "Si", "Si", "Si", "Si", "Ge", "Ge", "Ge", "Ge", "Si", "Si", "Si", "Si", "Ge", "Ge", "Ge", "Ge", "Si", "Si", "Si", "Si", "Ge", "Ge", "Ge", "Ge", "Ge", "Ge", "Si", "Si", "Si", "Ge", "Si", "Ge", "Ge", "Si", "Ge", "Si", "Si", "Ge", "Ge", "Si", "Rh", "Rh", "Rh", "Rh", "Ge", "Si", "Ge", "Si", "Rh", "Rh", "Si", "Rh", "Rh", "Rh", "Rh", "Si", "Nb", "Nb", "Nb", "Nb", "Nb", "Nb", "Nb", "Nb", "Rh", "Rh", "Rh", "Rh", "Rh", "Rh", "Rh", "Rh", "Nb", "Nb", "Nb", "Nb", "Nb", "Nb", "Nb", "Nb", "Rh", "Rh", "Rh", "Rh", "Rh", "Rh", "Rh", "Rh", "Nb", "Nb", "Nb", "Nb", "Nb", "Nb", "Nb", "Nb"], "cartesian_positions_angstrom": [[-8.14, -9.507, -16.273], [-5.237, -8.339, -16.279], [-0.276, -0.006, -16.234], [-9.204, -6.723, -16.243], [-6.276, -5.568, -16.235], [-3.279, -1.206, -16.174], [-2.396, -3.969, -16.164], [-7.26, -2.77, -16.174], [-5.005, -3.42, -15.052], [-10.577, -8.931, -15.154], [-3.814, -6.12, -15.123], [-5.695, -0.668, -15.013], [-6.121, -10.289, -14.495], [-7.189, -7.551, -14.456], [-1.249, -1.926, -14.399], [-8.27, -4.771, -14.387], [-3.642, -1.696, -13.705], [-8.661, -9.611, -13.452], [-9.771, -6.966, -13.419], [-5.721, -5.372, -13.394], [-4.593, -8.104, -13.39], [-3.083, -4.13, -13.344], [-11.375, -10.802, -13.361], [-6.853, -2.596, -13.153], [-6.533, -8.88, -12.186], [-10.49, -8.874, -12.128], [-5.451, -0.727, -12.086], [-8.962, -3.59, -12.092], [-2.979, -0.234, -12.046], [-7.693, -6.401, -12.063], [-5.037, -3.565, -12.015], [-3.799, -6.22, -11.972], [-0.735, -1.163, -11.676], [-4.163, 0.007, -9.899], [-6.084, -9.675, -9.886], [-10.01, -9.612, -9.825], [-7.6, -5.566, -9.798], [-1.703, -4.185, -9.781], [-5.627, -4.16, -9.735], [-3.694, -5.545, -9.685], [-0.169, 0.051, -9.702], [-1.944, -2.74, -7.882], [-5.903, -8.329, -7.874], [-3.936, -1.362, -7.91], [-9.799, -8.316, -7.836], [-5.868, -2.743, -7.836], [-7.819, -6.944, -7.845], [-7.848, -1.369, -7.794], [-3.906, -6.976, -7.8], [-7.859, -5.538, -5.892], [-3.936, -5.539, -5.876], [-3.896, -0.015, -5.905], [0.02, 0.015, -5.855], [-9.767, -9.71, -5.88], [-5.866, -9.702, -5.896], [-5.894, -4.153, -5.886], [-1.978, -4.141, -5.908], [-5.881, -2.772, -3.921], [-1.96, -2.772, -3.921], [-5.881, -8.317, -3.921], [-9.802, -8.317, -3.921], [-7.841, -6.931, -3.921], [-3.921, -6.931, -3.921], [-3.921, -1.386, -3.921], [-7.841, -1.386, -3.921], [-3.921, 0.0, -1.96], [0.0, 0.0, -1.96], [-3.921, -5.545, -1.96], [-7.841, -5.545, -1.96], [-5.881, -4.158, -1.96], [-1.96, -4.158, -1.96], [-5.881, -9.703, -1.96], [-9.802, -9.703, -1.96], [-5.881, -8.317, 0.0], [-9.802, -8.317, 0.0], [-1.96, -2.772, 0.0], [-5.881, -2.772, 0.0], [-3.921, -1.386, 0.0], [-7.841, -1.386, 0.0], [-3.921, -6.931, 0.0], [-7.841, -6.931, 0.0], [-3.921, -5.545, 1.96], [-7.841, -5.545, 1.96], [0.0, 0.0, 1.96], [-3.921, 0.0, 1.96], [-5.881, -9.703, 1.96], [-9.802, -9.703, 1.96], [-1.96, -4.158, 1.96], [-5.881, -4.158, 1.96], [-1.96, -2.772, 3.921], [-5.881, -2.772, 3.921], [-9.802, -8.317, 3.921], [-5.881, -8.317, 3.921], [-3.921, -6.931, 3.921], [-7.841, -6.931, 3.921], [-7.841, -1.386, 3.921], [-3.921, -1.386, 3.921], [0.002, -0.002, 5.867], [-3.935, 0.008, 5.848], [-7.848, -5.573, 5.96], [-3.908, -5.55, 5.918], [-1.944, -4.173, 5.926], [-5.876, -4.195, 5.901], [-9.816, -9.687, 5.867], [-5.891, -9.693, 5.855], [-3.906, -1.501, 7.686], [-7.76, -1.483, 7.738], [-5.938, -8.134, 7.696], [-9.856, -8.261, 7.8], [-1.916, -2.772, 7.906], [-3.947, -6.837, 7.958], [-5.842, -2.887, 7.914], [-7.951, -6.849, 8.049], [-5.721, -9.749, 9.335], [-3.825, -0.042, 9.506], [-9.709, -9.776, 9.606], [-7.703, -0.128, 9.662], [-4.152, -5.742, 10.178], [-5.671, -3.903, 10.185], [-1.784, -3.36, 10.269], [-8.245, -6.171, 10.508], [-1.813, -0.218, 11.191], [-6.12, -6.428, 11.468], [-7.624, -3.912, 11.573], [-2.295, -5.33, 11.552], [-5.503, -8.833, 11.657], [-7.748, -1.492, 11.709], [-4.045, -1.131, 11.656], [-9.295, -9.177, 11.849], [-5.207, -3.013, 12.67], [-2.057, -2.532, 12.696], [-4.148, -6.238, 12.734], [-8.373, -7.276, 12.928], [-6.08, -0.217, 12.952], [-7.371, -10.017, 13.004], [-3.359, -8.586, 13.08], [-8.875, -4.723, 13.496], [-4.812, -10.865, 13.822], [-6.396, -5.304, 13.975], [-7.433, -2.515, 14.133], [-5.854, -8.008, 14.139], [-3.467, -4.118, 14.342], [-4.082, -1.181, 14.424], [-2.456, -6.659, 14.699], [-9.193, -9.364, 14.694], [-1.804, -1.81, 15.619], [-6.716, -10.077, 15.785], [-3.818, -8.924, 15.854], [-6.606, -0.512, 15.772], [-7.724, -7.205, 15.849], [-8.699, -4.532, 15.854], [-4.804, -6.123, 15.957], [-5.577, -3.275, 15.802], [-5.766, -8.137, 17.45], [-2.304, -6.76, 17.324], [-6.71, -5.18, 17.49], [-4.235, -1.09, 17.098], [-4.765, -11.007, 17.365], [-9.15, -9.415, 17.327], [-3.224, -4.035, 17.071], [-7.672, -2.516, 17.415], [-7.872, -7.34, 18.798], [-4.508, -6.035, 18.795], [-8.938, -4.645, 18.762], [-6.393, -0.45, 18.715], [-6.956, -10.19, 18.754], [-3.584, -8.856, 18.766], [-5.3, -3.161, 18.704], [-2.186, -1.96, 18.676], [-5.726, -8.113, 20.269], [-2.295, -6.788, 20.089], [-6.662, -5.262, 20.269], [-4.255, -1.121, 20.101], [-4.754, -10.955, 20.162], [-9.197, -9.427, 20.09], [-3.233, -4.051, 20.094], [-7.649, -2.556, 20.122]]}, "structure_relaxed_in_r2scan": {"lattice_angstrom": [[-7.841, 0.0, 0.0], [-3.921, -11.089, 0.0], [-1.049, -4.643, 37.943]], "species": ["Rh", "Rh", "Rh", "Rh", "Rh", "Rh", "Rh", "Rh", "Nb", "Nb", "Nb", "Nb", "Nb", "Nb", "Nb", "Nb", "Si", "Rh", "Rh", "Rh", "Rh", "Rh", "Rh", "Rh", "Si", "Si", "Ge", "Si", "Rh", "Ge", "Si", "Ge", "Ge", "Si", "Ge", "Ge", "Si", "Ge", "Ge", "Si", "Si", "Si", "Si", "Ge", "Si", "Si", "Ge", "Ge", "Ge", "Si", "Si", "Si", "Si", "Ge", "Ge", "Ge", "Ge", "Si", "Si", "Si", "Si", "Ge", "Ge", "Ge", "Ge", "Si", "Si", "Si", "Si", "Ge", "Ge", "Ge", "Ge", "Si", "Si", "Si", "Si", "Ge", "Ge", "Ge", "Ge", "Si", "Si", "Si", "Si", "Ge", "Ge", "Ge", "Ge", "Si", "Si", "Si", "Si", "Ge", "Ge", "Ge", "Ge", "Si", "Si", "Si", "Si", "Ge", "Ge", "Ge", "Ge", "Ge", "Ge", "Si", "Si", "Si", "Ge", "Si", "Ge", "Ge", "Si", "Ge", "Si", "Si", "Ge", "Ge", "Si", "Rh", "Rh", "Rh", "Rh", "Ge", "Si", "Ge", "Si", "Rh", "Rh", "Si", "Rh", "Rh", "Rh", "Rh", "Si", "Nb", "Nb", "Nb", "Nb", "Nb", "Nb", "Nb", "Nb", "Rh", "Rh", "Rh", "Rh", "Rh", "Rh", "Rh", "Rh", "Nb", "Nb", "Nb", "Nb", "Nb", "Nb", "Nb", "Nb", "Rh", "Rh", "Rh", "Rh", "Rh", "Rh", "Rh", "Rh", "Nb", "Nb", "Nb", "Nb", "Nb", "Nb", "Nb", "Nb"], "cartesian_positions_angstrom": [[-8.104, -9.571, -16.274], [-5.173, -8.375, -16.272], [-0.226, 0.026, -16.212], [-9.15, -6.704, -16.251], [-6.227, -5.561, -16.247], [-3.345, -1.304, -16.23], [-2.358, -3.984, -16.181], [-7.158, -2.723, -16.149], [-4.927, -3.399, -15.039], [-10.548, -8.902, -15.174], [-3.763, -6.106, -15.132], [-5.659, -0.622, -14.996], [-6.057, -10.264, -14.421], [-7.149, -7.523, -14.416], [-1.244, -1.947, -14.416], [-8.237, -4.79, -14.348], [-3.594, -1.607, -13.735], [-8.607, -9.62, -13.481], [-9.742, -6.962, -13.405], [-5.681, -5.357, -13.402], [-4.548, -8.111, -13.379], [-3.094, -4.08, -13.299], [-11.298, -10.768, -13.304], [-6.817, -2.59, -13.215], [-6.516, -8.847, -12.137], [-10.416, -8.856, -12.108], [-5.455, -0.774, -12.093], [-8.937, -3.534, -12.08], [-3.043, -0.233, -11.97], [-7.663, -6.406, -12.035], [-5.073, -3.574, -11.98], [-3.792, -6.224, -11.981], [-0.737, -1.147, -11.704], [-4.19, 0.032, -9.861], [-6.098, -9.667, -9.862], [-10.028, -9.582, -9.815], [-7.616, -5.57, -9.766], [-1.709, -4.173, -9.787], [-5.629, -4.178, -9.716], [-3.686, -5.564, -9.689], [-0.176, 0.049, -9.705], [-1.948, -2.732, -7.878], [-5.904, -8.32, -7.847], [-3.941, -1.353, -7.898], [-9.805, -8.316, -7.811], [-5.864, -2.746, -7.825], [-7.829, -6.948, -7.822], [-7.843, -1.372, -7.799], [-3.906, -6.971, -7.791], [-7.861, -5.53, -5.882], [-3.943, -5.536, -5.872], [-3.898, -0.011, -5.895], [0.025, 0.01, -5.857], [-9.769, -9.712, -5.871], [-5.864, -9.711, -5.889], [-5.9, -4.151, -5.881], [-1.986, -4.14, -5.909], [-5.881, -2.772, -3.921], [-1.96, -2.772, -3.921], [-5.881, -8.317, -3.921], [-9.802, -8.317, -3.921], [-7.841, -6.931, -3.921], [-3.921, -6.931, -3.921], [-3.921, -1.386, -3.921], [-7.841, -1.386, -3.921], [-3.921, 0.0, -1.96], [0.0, 0.0, -1.96], [-3.921, -5.545, -1.96], [-7.841, -5.545, -1.96], [-5.881, -4.158, -1.96], [-1.96, -4.158, -1.96], [-5.881, -9.703, -1.96], [-9.802, -9.703, -1.96], [-5.881, -8.317, 0.0], [-9.802, -8.317, 0.0], [-1.96, -2.772, 0.0], [-5.881, -2.772, 0.0], [-3.921, -1.386, 0.0], [-7.841, -1.386, 0.0], [-3.921, -6.931, 0.0], [-7.841, -6.931, 0.0], [-3.921, -5.545, 1.96], [-7.841, -5.545, 1.96], [0.0, 0.0, 1.96], [-3.921, 0.0, 1.96], [-5.881, -9.703, 1.96], [-9.802, -9.703, 1.96], [-1.96, -4.158, 1.96], [-5.881, -4.158, 1.96], [-1.96, -2.772, 3.921], [-5.881, -2.772, 3.921], [-9.802, -8.317, 3.921], [-5.881, -8.317, 3.921], [-3.921, -6.931, 3.921], [-7.841, -6.931, 3.921], [-7.841, -1.386, 3.921], [-3.921, -1.386, 3.921], [0.003, 0.001, 5.872], [-3.936, 0.011, 5.843], [-7.846, -5.556, 5.924], [-3.909, -5.539, 5.898], [-1.947, -4.174, 5.909], [-5.878, -4.191, 5.9], [-9.817, -9.688, 5.872], [-5.893, -9.69, 5.863], [-3.923, -1.492, 7.691], [-7.765, -1.47, 7.765], [-5.92, -8.114, 7.691], [-9.842, -8.257, 7.794], [-1.929, -2.771, 7.885], [-3.925, -6.821, 7.932], [-5.853, -2.899, 7.925], [-7.939, -6.822, 7.995], [-5.723, -9.748, 9.324], [-3.835, 0.004, 9.479], [-9.718, -9.72, 9.645], [-7.695, -0.105, 9.681], [-4.131, -5.753, 10.146], [-5.639, -3.878, 10.23], [-1.849, -3.421, 10.252], [-8.226, -6.078, 10.386], [-1.771, -0.142, 11.248], [-6.17, -6.372, 11.408], [-7.656, -3.891, 11.575], [-2.267, -5.385, 11.531], [-5.57, -8.733, 11.633], [-7.738, -1.466, 11.73], [-4.061, -1.024, 11.614], [-9.302, -9.118, 11.888], [-5.268, -2.871, 12.64], [-2.094, -2.559, 12.601], [-4.153, -6.299, 12.664], [-8.351, -7.224, 13.025], [-6.067, -0.139, 12.966], [-7.341, -9.948, 13.044], [-3.402, -8.607, 13.134], [-8.891, -4.708, 13.508], [-4.815, -10.825, 13.82], [-6.357, -5.246, 13.898], [-7.454, -2.49, 14.166], [-5.849, -7.957, 14.151], [-3.52, -4.095, 14.288], [-4.006, -1.15, 14.339], [-2.501, -6.616, 14.708], [-9.201, -9.289, 14.717], [-1.781, -1.749, 15.613], [-6.736, -10.071, 15.798], [-3.809, -8.874, 15.911], [-6.626, -0.425, 15.804], [-7.744, -7.172, 15.903], [-8.796, -4.519, 15.888], [-4.853, -6.084, 15.987], [-5.581, -3.174, 15.808], [-5.806, -8.193, 17.468], [-2.365, -6.661, 17.362], [-6.754, -5.032, 17.425], [-4.274, -1.076, 16.977], [-4.774, -10.976, 17.455], [-9.178, -9.244, 17.311], [-3.272, -4.046, 17.044], [-7.702, -2.411, 17.437], [-7.817, -7.188, 18.805], [-4.696, -6.074, 18.825], [-8.959, -4.529, 18.765], [-6.309, -0.32, 18.733], [-7.154, -10.272, 18.753], [-3.599, -8.78, 18.8], [-5.281, -3.058, 18.708], [-2.315, -1.93, 18.675], [-5.801, -8.196, 20.302], [-2.328, -6.659, 20.081], [-6.74, -5.086, 20.306], [-4.306, -1.115, 20.233], [-4.798, -10.916, 20.178], [-9.239, -9.222, 20.13], [-3.275, -4.093, 20.114], [-7.701, -2.411, 20.129]]}}, {"contact_face": "(001)", "contact_strains_percent": [3.2, -2.7], "area_angstrom2": 65.2, "formula": "Ge35Nb25Rh35Si38", "electron_barrier_eV": 0.79, "hole_barrier_eV": 0.24, "interface_energy_J_per_m2": 0.13, "rough_electron_barriers_at_the_semiconductors_upper_and_lower_faces_from_the_field_in_its_middle_eV": [0.72, 0.86], "depth_of_the_deepest_atom_whose_bonding_differs_from_the_bulks_angstrom": 5.8, "k_mesh": [6, 2, 1], "largest_force_eV_per_angstrom": 0.11, "relaxation_settled": true, "thickest_mixed_layer_angstrom": 3.0, "contact_atoms": 60, "contact_atoms_over_3.6_angstrom_from_the_semiconductors": 28, "structure_from_the_learned_potential": {"lattice_angstrom": [[0.0, 5.545, 0.0], [-11.762, 0.0, 0.0], [-1.361, 1.462, 36.3]], "species": ["Nb", "Nb", "Nb", "Nb", "Nb", "Nb", "Nb", "Nb", "Rh", "Rh", "Rh", "Rh", "Rh", "Rh", "Rh", "Rh", "Si", "Si", "Si", "Si", "Si", "Si", "Ge", "Nb", "Rh", "Ge", "Ge", "Ge", "Si", "Ge", "Ge", "Ge", "Si", "Si", "Si", "Si", "Si", "Ge", "Ge", "Ge", "Si", "Si", "Si", "Ge", "Ge", "Ge", "Si", "Si", "Si", "Ge", "Ge", "Ge", "Si", "Si", "Si", "Ge", "Ge", "Ge", "Si", "Si", "Si", "Ge", "Ge", "Ge", "Si", "Si", "Si", "Ge", "Ge", "Ge", "Si", "Si", "Si", "Ge", "Ge", "Ge", "Ge", "Ge", "Ge", "Si", "Si", "Si", "Si", "Rh", "Rh", "Ge", "Ge", "Si", "Ge", "Si", "Ge", "Si", "Si", "Rh", "Rh", "Rh", "Rh", "Rh", "Rh", "Rh", "Rh", "Nb", "Nb", "Nb", "Nb", "Nb", "Nb", "Nb", "Nb", "Rh", "Rh", "Rh", "Rh", "Rh", "Rh", "Rh", "Rh", "Nb", "Nb", "Nb", "Nb", "Nb", "Nb", "Nb", "Nb", "Rh", "Rh", "Rh", "Rh", "Rh", "Rh", "Rh", "Rh"], "cartesian_positions_angstrom": [[-9.289, 0.81, -14.719], [-9.272, 3.574, -14.721], [-6.298, 3.581, -14.654], [-6.3, 0.816, -14.62], [-3.326, 3.58, -14.451], [-0.492, 0.82, -14.493], [-0.488, 3.583, -14.532], [-3.336, 0.811, -14.419], [-7.89, 2.21, -12.658], [-7.878, -0.603, -12.729], [-10.576, 2.205, -12.598], [-10.582, -0.609, -12.679], [-5.117, -0.596, -12.52], [-1.631, -0.575, -12.326], [-5.116, 2.235, -12.485], [-1.634, 2.218, -12.29], [-6.538, 0.795, -11.236], [-3.431, 3.613, -11.481], [-0.08, 0.803, -11.133], [-0.024, 3.597, -11.117], [-6.635, 3.583, -11.172], [-9.179, 0.763, -11.259], [-3.528, 0.81, -11.311], [-9.143, 3.727, -10.322], [-1.952, 3.742, -9.577], [-5.918, 0.564, -8.964], [-2.02, 1.178, -9.427], [-11.343, 3.752, -8.604], [-9.493, 2.336, -8.044], [-10.418, 0.462, -9.15], [-7.546, 4.296, -8.12], [-4.058, 4.363, -8.198], [-5.775, 2.658, -7.788], [-1.604, 3.706, -7.203], [-0.191, -0.136, -5.992], [-7.819, -0.079, -5.941], [-3.849, -0.004, -5.985], [-1.925, 1.543, -5.953], [-9.821, 1.273, -5.886], [-5.858, 1.354, -5.801], [-9.802, 2.772, -3.921], [-5.881, 2.772, -3.921], [-1.96, 2.772, -3.921], [0.0, 4.158, -3.921], [-7.841, 4.158, -3.921], [-3.921, 4.158, -3.921], [-7.841, 0.0, -1.96], [-3.921, 0.0, -1.96], [0.0, 0.0, -1.96], [-9.802, 1.386, -1.96], [-5.881, 1.386, -1.96], [-1.96, 1.386, -1.96], [-5.881, 2.772, 0.0], [-1.96, 2.772, 0.0], [-9.802, 2.772, 0.0], [-7.841, 4.158, 0.0], [-3.921, 4.158, 0.0], [0.0, 4.158, 0.0], [-3.921, 0.0, 1.96], [0.0, 0.0, 1.96], [-7.841, 0.0, 1.96], [-5.881, 1.386, 1.96], [-1.96, 1.386, 1.96], [-9.802, 1.386, 1.96], [-1.96, 2.772, 3.921], [-9.802, 2.772, 3.921], [-5.881, 2.772, 3.921], [-3.921, 4.158, 3.921], [0.0, 4.158, 3.921], [-7.841, 4.158, 3.921], [0.031, -0.047, 5.872], [-7.818, 0.009, 5.983], [-3.957, 0.061, 5.834], [-1.97, 1.353, 5.815], [-9.764, 1.389, 5.937], [-5.888, 1.484, 5.971], [-0.132, 3.87, 7.642], [-3.807, 4.398, 7.864], [-7.758, 4.345, 8.099], [-5.779, 2.89, 8.004], [-2.161, 2.615, 7.835], [-0.296, 0.337, 8.873], [-10.478, 2.131, 8.513], [-8.226, 1.955, 8.041], [-2.514, 0.854, 9.419], [-4.707, 5.048, 10.283], [-10.707, 5.112, 10.709], [-7.752, -0.517, 10.463], [-4.836, 2.2, 10.192], [-7.834, 2.193, 10.378], [-1.737, 2.356, 11.089], [-10.662, 2.283, 10.901], [-1.804, 5.048, 11.275], [-6.355, 3.608, 11.839], [-9.088, 3.67, 11.952], [-0.13, 3.715, 12.38], [-0.156, 0.932, 12.581], [-3.621, 3.636, 12.003], [-9.081, 0.891, 12.03], [-3.542, 0.888, 12.105], [-6.312, 0.852, 11.745], [-7.573, 2.272, 14.028], [-4.899, 5.029, 14.046], [-2.032, 5.056, 14.076], [-4.893, 2.261, 14.066], [-10.339, 2.296, 14.217], [-10.356, 5.042, 14.217], [-7.574, 5.036, 14.063], [-2.006, 2.301, 14.071], [-0.336, 0.901, 15.791], [-9.061, 0.892, 16.115], [-6.196, 0.881, 16.079], [-3.321, 0.894, 15.963], [-0.342, 3.67, 15.823], [-9.066, 3.663, 16.122], [-6.199, 3.654, 16.078], [-3.326, 3.663, 15.967], [-10.732, 5.053, 17.843], [-7.594, 5.044, 17.969], [-4.654, 5.044, 17.954], [-1.818, 5.055, 17.849], [-10.733, 2.276, 17.838], [-7.596, 2.27, 17.968], [-4.655, 2.272, 17.953], [-1.816, 2.279, 17.852], [-0.382, 0.894, 19.799], [-9.161, 0.89, 19.721], [-6.144, 0.892, 19.865], [-3.261, 0.896, 19.886], [-0.381, 3.662, 19.794], [-9.16, 3.657, 19.72], [-6.144, 3.655, 19.865], [-3.262, 3.66, 19.886]]}, "structure_relaxed_in_r2scan": {"lattice_angstrom": [[0.0, 5.545, 0.0], [-11.762, 0.0, 0.0], [-1.48, 1.404, 36.229]], "species": ["Nb", "Nb", "Nb", "Nb", "Nb", "Nb", "Nb", "Nb", "Rh", "Rh", "Rh", "Rh", "Rh", "Rh", "Rh", "Rh", "Si", "Si", "Si", "Si", "Si", "Si", "Ge", "Nb", "Rh", "Ge", "Ge", "Ge", "Si", "Ge", "Ge", "Ge", "Si", "Si", "Si", "Si", "Si", "Ge", "Ge", "Ge", "Si", "Si", "Si", "Ge", "Ge", "Ge", "Si", "Si", "Si", "Ge", "Ge", "Ge", "Si", "Si", "Si", "Ge", "Ge", "Ge", "Si", "Si", "Si", "Ge", "Ge", "Ge", "Si", "Si", "Si", "Ge", "Ge", "Ge", "Si", "Si", "Si", "Ge", "Ge", "Ge", "Ge", "Ge", "Ge", "Si", "Si", "Si", "Si", "Rh", "Rh", "Ge", "Ge", "Si", "Ge", "Si", "Ge", "Si", "Si", "Rh", "Rh", "Rh", "Rh", "Rh", "Rh", "Rh", "Rh", "Nb", "Nb", "Nb", "Nb", "Nb", "Nb", "Nb", "Nb", "Rh", "Rh", "Rh", "Rh", "Rh", "Rh", "Rh", "Rh", "Nb", "Nb", "Nb", "Nb", "Nb", "Nb", "Nb", "Nb", "Rh", "Rh", "Rh", "Rh", "Rh", "Rh", "Rh", "Rh"], "cartesian_positions_angstrom": [[-9.171, 0.85, -14.699], [-9.154, 3.618, -14.703], [-6.206, 3.606, -14.672], [-6.216, 0.84, -14.661], [-3.236, 3.62, -14.502], [-0.348, 0.852, -14.54], [-0.356, 3.617, -14.578], [-3.249, 0.847, -14.484], [-7.757, 2.241, -12.622], [-7.756, -0.563, -12.673], [-10.507, 2.245, -12.59], [-10.503, -0.572, -12.669], [-4.984, -0.55, -12.566], [-1.532, -0.545, -12.383], [-4.952, 2.269, -12.519], [-1.581, 2.238, -12.386], [-6.359, 0.836, -11.26], [-3.324, 3.674, -11.503], [-0.035, 0.85, -11.14], [0.0, 3.627, -11.157], [-6.442, 3.62, -11.192], [-9.106, 0.816, -11.303], [-3.39, 0.825, -11.315], [-9.045, 3.704, -10.485], [-1.916, 3.858, -9.523], [-5.857, 0.552, -8.974], [-2.029, 1.244, -9.367], [-11.303, 3.83, -8.656], [-9.534, 2.383, -8.056], [-10.293, 0.464, -9.203], [-7.506, 4.318, -8.141], [-4.049, 4.378, -8.19], [-5.761, 2.659, -7.794], [-1.578, 3.77, -7.178], [-0.201, -0.087, -5.952], [-7.831, -0.093, -5.947], [-3.865, 0.005, -5.968], [-1.949, 1.576, -5.992], [-9.81, 1.28, -5.888], [-5.873, 1.343, -5.801], [-9.802, 2.772, -3.921], [-5.881, 2.772, -3.921], [-1.96, 2.772, -3.921], [0.0, 4.158, -3.921], [-7.841, 4.158, -3.921], [-3.921, 4.158, -3.921], [-7.841, 0.0, -1.96], [-3.921, 0.0, -1.96], [0.0, 0.0, -1.96], [-9.802, 1.386, -1.96], [-5.881, 1.386, -1.96], [-1.96, 1.386, -1.96], [-5.881, 2.772, 0.0], [-1.96, 2.772, 0.0], [-9.802, 2.772, 0.0], [-7.841, 4.158, 0.0], [-3.921, 4.158, 0.0], [0.0, 4.158, 0.0], [-3.921, 0.0, 1.96], [0.0, 0.0, 1.96], [-7.841, 0.0, 1.96], [-5.881, 1.386, 1.96], [-1.96, 1.386, 1.96], [-9.802, 1.386, 1.96], [-1.96, 2.772, 3.921], [-9.802, 2.772, 3.921], [-5.881, 2.772, 3.921], [-3.921, 4.158, 3.921], [0.0, 4.158, 3.921], [-7.841, 4.158, 3.921], [0.028, -0.05, 5.858], [-7.816, 0.002, 5.979], [-3.946, 0.058, 5.818], [-1.961, 1.363, 5.81], [-9.771, 1.373, 5.925], [-5.873, 1.481, 5.966], [-0.175, 3.894, 7.649], [-3.817, 4.432, 7.857], [-7.744, 4.319, 8.111], [-5.767, 2.911, 7.976], [-2.189, 2.649, 7.807], [-0.323, 0.419, 8.859], [-10.46, 2.161, 8.306], [-8.16, 1.899, 8.068], [-2.595, 0.842, 9.312], [-4.709, 5.065, 10.242], [-10.494, 4.995, 10.439], [-7.7, -0.572, 10.496], [-4.84, 2.189, 10.171], [-7.761, 2.165, 10.417], [-1.822, 2.442, 10.836], [-10.517, 2.29, 10.676], [-1.872, 4.927, 11.069], [-6.36, 3.57, 11.887], [-9.077, 3.626, 11.969], [-0.126, 3.668, 12.033], [-0.229, 0.885, 11.96], [-3.655, 3.609, 11.876], [-9.106, 0.848, 11.943], [-3.382, 0.872, 12.092], [-6.246, 0.812, 11.747], [-7.644, 2.236, 13.958], [-4.804, 5.003, 14.01], [-1.868, 5.034, 13.984], [-4.806, 2.232, 14.017], [-10.567, 2.245, 14.059], [-10.566, 5.025, 14.065], [-7.632, 4.997, 13.974], [-1.856, 2.273, 13.968], [-0.368, 0.872, 15.893], [-9.131, 0.858, 15.949], [-6.232, 0.849, 15.907], [-3.29, 0.868, 15.888], [-0.356, 3.642, 15.891], [-9.127, 3.63, 15.951], [-6.229, 3.62, 15.917], [-3.291, 3.637, 15.868], [-10.676, 5.026, 17.78], [-7.607, 5.016, 17.834], [-4.715, 5.012, 17.83], [-1.882, 5.028, 17.82], [-10.672, 2.249, 17.781], [-7.61, 2.238, 17.834], [-4.724, 2.24, 17.83], [-1.883, 2.261, 17.806], [-0.376, 0.872, 19.689], [-9.156, 0.862, 19.647], [-6.169, 0.863, 19.767], [-3.285, 0.871, 19.781], [-0.379, 3.636, 19.684], [-9.155, 3.632, 19.645], [-6.167, 3.627, 19.759], [-3.287, 3.632, 19.787]]}}, {"contact_face": "(100)", "contact_strains_percent": [1.8, -2.7], "area_angstrom2": 65.2, "formula": "Ge39Nb25Rh31Si39", "electron_barrier_eV": 0.73, "hole_barrier_eV": 0.31, "interface_energy_J_per_m2": 0.28, "depth_of_the_deepest_atom_whose_bonding_differs_from_the_bulks_angstrom": 3.7, "k_mesh": [4, 4, 1], "largest_force_eV_per_angstrom": 0.105, "relaxation_settled": true, "thickest_mixed_layer_angstrom": 4.1, "contact_atoms": 56, "contact_atoms_over_3.6_angstrom_from_the_semiconductors": 25, "structure_from_the_learned_potential": {"lattice_angstrom": [[3.921, 5.545, 0.0], [-7.841, 5.545, 0.0], [-1.255, -1.626, 37.651]], "species": ["Rh", "Rh", "Rh", "Rh", "Rh", "Rh", "Nb", "Nb", "Nb", "Nb", "Nb", "Nb", "Rh", "Rh", "Rh", "Rh", "Rh", "Rh", "Si", "Ge", "Ge", "Si", "Si", "Ge", "Rh", "Rh", "Ge", "Si", "Si", "Ge", "Ge", "Si", "Si", "Si", "Ge", "Ge", "Si", "Ge", "Si", "Si", "Si", "Ge", "Ge", "Ge", "Si", "Si", "Si", "Ge", "Ge", "Ge", "Si", "Si", "Si", "Ge", "Ge", "Ge", "Si", "Si", "Si", "Ge", "Ge", "Ge", "Si", "Si", "Si", "Ge", "Ge", "Ge", "Si", "Si", "Si", "Ge", "Ge", "Ge", "Si", "Si", "Si", "Ge", "Ge", "Ge", "Ge", "Ge", "Ge", "Si", "Si", "Ge", "Si", "Si", "Nb", "Ge", "Ge", "Rh", "Rh", "Si", "Si", "Rh", "Si", "Ge", "Ge", "Si", "Nb", "Rh", "Nb", "Nb", "Nb", "Si", "Nb", "Ge", "Nb", "Rh", "Rh", "Rh", "Rh", "Rh", "Rh", "Rh", "Nb", "Nb", "Nb", "Nb", "Nb", "Nb", "Rh", "Rh", "Rh", "Rh", "Rh", "Rh", "Nb", "Nb", "Nb", "Nb", "Nb", "Nb"], "cartesian_positions_angstrom": [[-0.53, 6.016, -16.402], [-4.442, 8.734, -16.508], [-5.789, 4.23, -16.427], [0.684, 2.436, -16.329], [-1.97, 1.576, -16.292], [-3.184, 5.177, -16.383], [-2.386, 7.533, -15.248], [-5.255, 6.499, -15.177], [3.79, 5.497, -15.157], [1.345, 4.433, -14.64], [-1.274, 3.765, -14.669], [-3.866, 3.183, -14.53], [-0.706, 6.234, -13.749], [1.922, 6.885, -13.592], [0.761, 1.991, -13.52], [-4.253, 8.492, -13.616], [-3.401, 5.705, -13.489], [-5.977, 4.683, -13.287], [-2.124, 7.805, -12.47], [3.444, 5.232, -12.476], [-0.098, 4.371, -12.183], [-5.228, 6.82, -12.284], [-2.041, 2.91, -11.928], [-4.185, 4.089, -11.615], [0.024, 6.887, -11.292], [2.027, 3.533, -11.297], [-2.07, 7.008, -10.03], [0.827, 5.097, -9.949], [3.59, 5.382, -9.974], [-6.035, 6.872, -9.843], [-1.866, 1.694, -9.783], [-3.983, 5.542, -9.732], [-1.988, 8.309, -7.965], [-5.897, 8.223, -7.829], [0.08, 4.187, -7.836], [-3.967, 9.666, -7.894], [-1.933, 2.882, -7.768], [-3.946, 4.161, -7.797], [-3.92, 5.547, -5.86], [-7.846, 5.511, -5.909], [0.014, 5.581, -5.895], [-1.968, 6.958, -5.937], [-5.886, 6.891, -5.848], [1.99, 6.944, -5.876], [-1.96, 8.317, -3.921], [-5.881, 8.317, -3.921], [-1.96, 2.772, -3.921], [-3.921, 4.158, -3.921], [-3.921, 9.703, -3.921], [0.0, 4.158, -3.921], [-3.921, 5.545, -1.96], [0.0, 0.0, -1.96], [0.0, 5.545, -1.96], [-1.96, 6.931, -1.96], [-5.881, 6.931, -1.96], [1.96, 6.931, -1.96], [-1.96, 8.317, 0.0], [-5.881, 8.317, 0.0], [-1.96, 2.772, 0.0], [-3.921, 4.158, 0.0], [-3.921, 9.703, 0.0], [0.0, 4.158, 0.0], [-3.921, 5.545, 1.96], [-7.841, 5.545, 1.96], [0.0, 5.545, 1.96], [-1.96, 6.931, 1.96], [-5.881, 6.931, 1.96], [1.96, 6.931, 1.96], [-1.96, 8.317, 3.921], [1.96, 2.772, 3.921], [-1.96, 2.772, 3.921], [-3.921, 4.158, 3.921], [-3.921, 9.703, 3.921], [0.0, 4.158, 3.921], [-3.898, 5.647, 5.873], [-7.829, 5.524, 5.828], [0.014, 5.545, 5.839], [-1.9, 6.978, 5.896], [-5.893, 6.96, 5.882], [1.965, 6.884, 5.918], [-3.822, 9.697, 7.776], [0.108, 4.281, 7.874], [-4.08, 4.555, 7.952], [-1.81, 8.386, 7.846], [1.485, 2.312, 8.088], [1.673, 6.88, 8.461], [-2.08, 3.67, 8.846], [4.001, 6.235, 9.108], [2.261, 4.229, 9.763], [-0.89, 7.26, 9.778], [-4.33, 7.468, 10.061], [-0.561, 4.776, 10.32], [-3.39, 5.255, 10.316], [0.378, 2.685, 10.752], [-5.343, 5.504, 11.563], [4.013, 5.977, 11.457], [-2.209, 3.541, 11.663], [-3.369, 9.183, 11.728], [1.413, 5.884, 11.732], [-1.736, 6.05, 11.969], [-0.797, 8.505, 12.217], [-5.795, 7.817, 12.303], [-0.127, 4.186, 13.295], [-3.55, 7.271, 13.512], [2.839, 4.574, 13.806], [0.144, 1.623, 13.594], [1.45, 7.521, 13.825], [-3.214, 4.674, 13.862], [-2.062, 10.706, 14.03], [-1.163, 6.516, 14.284], [-5.835, 7.766, 15.195], [-0.45, 8.845, 15.509], [0.936, 5.228, 15.583], [-3.055, 8.42, 15.602], [-1.625, 4.11, 15.639], [3.436, 6.481, 15.704], [0.3, 3.136, 17.097], [-3.78, 5.893, 16.459], [1.355, 7.565, 16.968], [2.991, 4.173, 17.018], [-2.326, 10.665, 16.91], [-1.256, 6.601, 16.923], [0.79, 5.426, 18.483], [-3.055, 8.103, 18.355], [-1.74, 4.319, 18.41], [3.394, 6.522, 18.495], [-5.681, 7.326, 18.275], [-0.466, 8.967, 18.319], [0.254, 3.134, 20.066], [-3.752, 5.769, 19.461], [1.416, 7.718, 19.97], [2.793, 4.064, 19.786], [-2.49, 10.453, 19.642], [-1.217, 6.737, 19.942]]}, "structure_relaxed_in_r2scan": {"lattice_angstrom": [[3.921, 5.545, 0.0], [-7.841, 5.545, 0.0], [-1.24, -1.611, 37.654]], "species": ["Rh", "Rh", "Rh", "Rh", "Rh", "Rh", "Nb", "Nb", "Nb", "Nb", "Nb", "Nb", "Rh", "Rh", "Rh", "Rh", "Rh", "Rh", "Si", "Ge", "Ge", "Si", "Si", "Ge", "Rh", "Rh", "Ge", "Si", "Si", "Ge", "Ge", "Si", "Si", "Si", "Ge", "Ge", "Si", "Ge", "Si", "Si", "Si", "Ge", "Ge", "Ge", "Si", "Si", "Si", "Ge", "Ge", "Ge", "Si", "Si", "Si", "Ge", "Ge", "Ge", "Si", "Si", "Si", "Ge", "Ge", "Ge", "Si", "Si", "Si", "Ge", "Ge", "Ge", "Si", "Si", "Si", "Ge", "Ge", "Ge", "Si", "Si", "Si", "Ge", "Ge", "Ge", "Ge", "Ge", "Ge", "Si", "Si", "Ge", "Si", "Si", "Nb", "Ge", "Ge", "Rh", "Rh", "Si", "Si", "Rh", "Si", "Ge", "Ge", "Si", "Nb", "Rh", "Nb", "Nb", "Nb", "Si", "Nb", "Ge", "Nb", "Rh", "Rh", "Rh", "Rh", "Rh", "Rh", "Rh", "Nb", "Nb", "Nb", "Nb", "Nb", "Nb", "Rh", "Rh", "Rh", "Rh", "Rh", "Rh", "Nb", "Nb", "Nb", "Nb", "Nb", "Nb"], "cartesian_positions_angstrom": [[-0.536, 5.96, -16.395], [-4.449, 8.741, -16.52], [-5.78, 4.219, -16.489], [0.652, 2.454, -16.339], [-1.968, 1.554, -16.293], [-3.178, 5.143, -16.357], [-2.414, 7.563, -15.243], [-5.275, 6.509, -15.166], [3.832, 5.467, -15.148], [1.371, 4.446, -14.629], [-1.315, 3.74, -14.682], [-3.929, 3.171, -14.475], [-0.682, 6.178, -13.777], [1.932, 6.887, -13.59], [0.749, 2.015, -13.551], [-4.279, 8.499, -13.594], [-3.397, 5.722, -13.473], [-5.962, 4.678, -13.285], [-2.126, 7.774, -12.478], [3.452, 5.229, -12.449], [-0.107, 4.379, -12.174], [-5.263, 6.818, -12.285], [-2.047, 2.907, -11.885], [-4.175, 4.093, -11.614], [0.024, 6.871, -11.283], [2.015, 3.568, -11.303], [-2.067, 7.018, -10.024], [0.789, 5.095, -9.928], [3.65, 5.431, -9.943], [-6.002, 6.907, -9.839], [-1.861, 1.68, -9.769], [-3.962, 5.538, -9.713], [-1.976, 8.3, -7.943], [-5.892, 8.242, -7.808], [0.056, 4.186, -7.819], [-3.958, 9.67, -7.892], [-1.954, 2.874, -7.757], [-3.95, 4.168, -7.772], [-3.926, 5.553, -5.845], [-7.845, 5.515, -5.905], [0.015, 5.577, -5.879], [-1.966, 6.948, -5.922], [-5.888, 6.901, -5.849], [1.985, 6.941, -5.87], [-1.96, 8.317, -3.921], [-5.881, 8.317, -3.921], [-1.96, 2.772, -3.921], [-3.921, 4.158, -3.921], [-3.921, 9.703, -3.921], [0.0, 4.158, -3.921], [-3.921, 5.545, -1.96], [0.0, 0.0, -1.96], [0.0, 5.545, -1.96], [-1.96, 6.931, -1.96], [-5.881, 6.931, -1.96], [1.96, 6.931, -1.96], [-1.96, 8.317, 0.0], [-5.881, 8.317, 0.0], [-1.96, 2.772, 0.0], [-3.921, 4.158, 0.0], [-3.921, 9.703, 0.0], [0.0, 4.158, 0.0], [-3.921, 5.545, 1.96], [-7.841, 5.545, 1.96], [0.0, 5.545, 1.96], [-1.96, 6.931, 1.96], [-5.881, 6.931, 1.96], [1.96, 6.931, 1.96], [-1.96, 8.317, 3.921], [1.96, 2.772, 3.921], [-1.96, 2.772, 3.921], [-3.921, 4.158, 3.921], [-3.921, 9.703, 3.921], [0.0, 4.158, 3.921], [-3.904, 5.628, 5.876], [-7.819, 5.512, 5.828], [0.02, 5.552, 5.825], [-1.91, 6.96, 5.867], [-5.897, 6.959, 5.874], [1.983, 6.864, 5.876], [-3.811, 9.678, 7.79], [0.123, 4.375, 7.902], [-4.044, 4.516, 7.952], [-1.806, 8.374, 7.795], [1.479, 2.379, 8.06], [1.93, 6.85, 8.388], [-2.091, 3.64, 8.87], [4.154, 6.218, 9.162], [2.296, 4.252, 9.812], [-1.502, 7.239, 9.88], [-4.428, 7.478, 10.07], [-0.59, 4.835, 10.299], [-3.386, 5.318, 10.315], [0.361, 2.767, 10.835], [-5.387, 5.491, 11.53], [3.978, 6.028, 11.495], [-2.233, 3.563, 11.654], [-3.404, 9.216, 11.752], [1.392, 5.892, 11.742], [-1.734, 5.996, 12.081], [-0.859, 8.559, 12.176], [-5.803, 7.78, 12.348], [-0.144, 4.175, 13.243], [-3.558, 7.277, 13.508], [2.761, 4.567, 13.823], [0.149, 1.637, 13.68], [1.428, 7.559, 13.817], [-3.314, 4.672, 13.893], [-2.13, 10.613, 14.047], [-1.15, 6.636, 14.293], [-5.789, 7.593, 15.296], [-0.462, 8.87, 15.61], [0.899, 5.267, 15.586], [-3.051, 8.395, 15.589], [-1.64, 4.214, 15.609], [3.434, 6.401, 15.743], [0.32, 3.134, 17.012], [-3.781, 5.922, 16.524], [1.399, 7.592, 16.882], [2.967, 4.138, 17.031], [-2.325, 10.616, 16.979], [-1.271, 6.617, 16.96], [0.791, 5.459, 18.477], [-3.055, 8.111, 18.375], [-1.699, 4.306, 18.396], [3.372, 6.528, 18.504], [-5.705, 7.347, 18.324], [-0.442, 8.955, 18.399], [0.248, 3.132, 20.062], [-3.71, 5.764, 19.485], [1.4, 7.732, 19.92], [2.775, 4.083, 19.792], [-2.482, 10.481, 19.676], [-1.206, 6.68, 20.005]]}}], "notes_on_the_results": {"notes": ["in all of its cells the two crystals have mixed, so the interface isn't abrupt: the barrier there is that of the mixed layer found, and not of the contact's own crystal and face, and the interface energy includes the heat of that reaction, as far as this thin cell and short search let it go", "the search could add or remove atoms at the chemical potentials given, as if from a reservoir, and the interface energy includes what that gained; had the two crystals been their only source, with pure elements left over, the same cells would give 0.51 J/m², or less if those elements reacted in turn"]}, "run_times": ["structure search with the learned potential PET-MAD, 4 runs (87 to 177 atoms): 370 to 572 s each on 16 vCPUs (Intel Xeon).", "r²SCAN relaxation in our DFT code, 4 runs (87 to 177 atoms): 208 to 990 s each on 16 vCPUs (AMD EPYC, Intel Xeon).", "r²SCAN single point in our DFT code (87 atoms): 212 s on 16 vCPUs (AMD EPYC).", "r²SCAN single point in our DFT code, 3 runs (133 to 177 atoms): 140 to 424 s each on 16 vCPUs (AMD EPYC, Intel Xeon)."]}